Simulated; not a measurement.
{"formula": "Ca7RhN6", "space_group": "Ibam", "property": "orbital make-up of the electronic states", "method": {"name": "r²SCAN, with Löwdin's projections of the states", "program": "our DFT code", "known_error": "In our tests on 61 crystals, our DFT code and VASP agreed within 0.05 eV on a centre and 1 point on a share nine times in ten, but another choice of orbitals often changes a share by 10 to 60% of itself, and typically moves a centre by 0.1 eV, or by 0.3 for an early metal's d and 0.7 for a metal's p."}, "notes": ["Our DFT code projects the states on free atoms' orbitals, made orthogonal by Löwdin's method, and our own script averages over energy, so counts and shares are approximate.", "A shell's centre is the mean energy of the middle 80% of its filled states, over all its element's atoms, and its marks are the means around their 10% and 90% points. Its count includes its share of the bonds, so a formally empty shell has one too.", "What a shell has below the lowest energy that is counted, as in the 2s bands of N, O and F, is left out, so its count can be short.", "Energies are from the valence-band top, and states are counted down to −12 eV. A shell may have gaps between its marks, so its centre is a mean and needn't be a level. Weight in a distant band can pull a mark far out, and the centre too.", "The shares of the highest filled and the lowest empty state are means over any states that are degenerate with them. Those within 0.3 eV can differ, since a flatter band nearby can outweigh that state.", "The rest of the states lies in shells that aren't named, such as most elements' outer s, or in no orbital, as between the atoms. Most metals' empty p shells aren't projected on, so their neighbours' counts and shares take in part of that weight.", "The empty d shell of Ca is projected on for the shares, and not for the counts.", "The d shell of Ca is wide enough to take in part of the neighbours' states, so its weight in the filled states can be too high.", "The remaining notes are on the crystal's structure and ground state.", "r²SCAN can choose the wrong magnetic order, or give one to a crystal that really has none."], "caution": "The crystal's structure or ground state is in some doubt; see the notes after the results.", "values": {"filled_shells": {"Rh 4d": {"electrons_per_atom": 7.3, "centre_eV": -3.78, "lower_mark_eV": -5.2, "upper_mark_eV": -0.5}, "N 2p": {"electrons_per_atom": 4.6, "centre_eV": -2.03, "lower_mark_eV": -4.2, "upper_mark_eV": -0.8}}, "shares_within_0.3_eV_of_the_valence_band_top_percent": {"N 2p": 54, "Rh 4d": 28, "Ca 3d": 14, "the rest": 5}, "shares_within_0.3_eV_of_the_conduction_band_bottom_percent": {"N 2p": 40, "Rh 4d": 39, "Ca 3d": 15, "the rest": 6}, "shares_of_the_highest_filled_state_percent": {"N 2p": 57, "Rh 4d": 27, "Ca 3d": 13, "the rest": 4}, "shares_of_the_lowest_empty_state_percent": {"Rh 4d": 40, "N 2p": 38, "Ca 3d": 15, "the rest": 6}}, "structure": {"cell": {"a": 6.352, "b": 11.639, "c": 12.138}, "sites": [["Ca", "4a", 0, 0, 0.25], ["Ca", "8j", 0.2215, 0.0485, 0], ["Ca", "16k", 0.127, 0.2819, 0.1312], ["Rh", "4b", 0.5, 0, 0.25], ["N", "8j", 0.1108, 0.8504, 0], ["N", "16k", 0.2027, 0.3832, 0.3064]], "relaxed_in": "r²SCAN", "starting_structure": "a calculated one from the Materials Project"}, "ground_state": {"method": "r²SCAN", "program": "our DFT code", "energy_above_hull_meV_per_atom": 88, "magnetic_order": "antiferromagnetic"}, "notes_on_the_results": {"notes": ["The remaining notes are on the crystal's structure and ground state.", "Without a U, the gap in r²SCAN of a compound with moments on an open d shell can be several times too narrow.", "The ground state leaves out spin–orbit coupling, which is strong on Rh, and can change or remove the moments, and with them the order and any gap."]}, "run_times": {"this_property": ["Our DFT code, r²SCAN single point with density of states, 2 runs (56 atoms, 48 k-points, 245-point k-mesh for the density of states, spin-polarised): 4.9 to 6.7 min each on 16 vCPUs (AMD EPYC).", "Of these, the runs added for the analysis of the shells (methods run: r²SCAN) used 79 vCPU-minutes.", "Of these, the runs added for the analysis of the band edges (methods run: r²SCAN) used 1.8 vCPU-hours.", "A calculation may also rest on runs that weren't added for it."]}}